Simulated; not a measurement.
{"formula": "K2ReI6", "space_group": "P2_1/c", "property": "electric field gradients and quadrupole couplings", "method": {"name": "r²SCAN+rVV10", "program": "dft", "known_error": "In our tests on 74 crystals, none a known magnet or with a U, 83 quadrupole couplings lay typically 10% from the measured ones, but small ones can be far off, and in four salts with nearly degenerate d orbitals Fe's Mössbauer splittings were mostly 1.6 to 3 times too large."}, "notes": ["The gradients are for atoms at rest. Vzz is the tensor's principal value of largest size. A coupling is the size of eQVzz/h, for the isotope's tabulated quadrupole moment Q (Stone, IAEA, INDC(NDS)-0833, 2021). A site's number counts its element's sites in the structure's order. The gradients are calculated with harder PAW data than usual, which can change the gradients at elements other than Re by about a tenth.", "Spin–orbit coupling is left out, which can move the gradients at and beside Re and I. In our tests it moved some heavy elements' by next to nothing, and Bi's in Bi₂Se₃ by over half.", "The gradients are those of the magnetic state, whose order, uneven filling of the orbitals or slight distortion can give a site a gradient or an asymmetry that the structure's symmetry forbids. Where it makes a site's atoms differ, the largest is given. An NQR line leaves out the hyperfine field of that order, which would split it.", "The remaining notes are on the crystal's structure and ground state.", "Without a U, the gap in r²SCAN+rVV10 of a compound with moments on an open d shell can be several times too narrow.", "With spin–orbit coupling a gap in r²SCAN+rVV10 is usually too narrow, so it needn't be nearer the real one than the gap without.", "The magnetic orders were compared without spin–orbit coupling, which is strong on Re, and can change which is lowest.", "r²SCAN+rVV10 can choose the wrong magnetic order, or give one to a crystal that really has none."], "caution": "Some of these results are doubtful; see the notes after them.", "values": {"sites": {"K": {"Vzz_1e21_V_per_m2": -0.43, "asymmetry": 1.0, "isotope": "39K", "quadrupole_coupling_size_MHz": 0.623, "highest_NQR_line_MHz": 0.359}, "Re": {"Vzz_1e21_V_per_m2": -1.44, "asymmetry": 0.44, "Vzz_axis": "towards a neighbouring I", "isotope": "187Re", "quadrupole_coupling_size_MHz": 67.6, "highest_NQR_line_MHz": 19.6}, "I1": {"Vzz_1e21_V_per_m2": 49.3, "asymmetry": 0.05, "isotope": "127I", "quadrupole_coupling_size_MHz": 821, "highest_NQR_line_MHz": 246}, "I2": {"Vzz_1e21_V_per_m2": 50.0, "asymmetry": 0.09, "isotope": "127I", "quadrupole_coupling_size_MHz": 832, "highest_NQR_line_MHz": 249}, "I3": {"Vzz_1e21_V_per_m2": 49.6, "asymmetry": 0.06, "isotope": "127I", "quadrupole_coupling_size_MHz": 825, "highest_NQR_line_MHz": 247}}}, "structure": {"cell": {"a": 7.733, "b": 7.987, "c": 13.521, "beta": 124.38}, "sites": [["K", "4e", 0.2763, 0.0705, 0.7504], ["Re", "2a", 0, 0, 0], ["I", "4e", 0.1691, 0.5001, 0.7405], ["I", "4e", 0.2215, 0.7146, 0.0296], ["I", "4e", 0.3247, 0.1932, 0.0365]], "relaxed_in": "r²SCAN+rVV10", "starting_structure": "a measured one from the Crystallography Open Database"}, "ground_state": {"method": "r²SCAN+rVV10", "program": "dft", "energy_above_hull_meV_per_atom": 0, "magnetic_order": "antiferromagnetic"}, "notes_on_the_results": {"notes": ["By Löwdin's projections, Re's d orbitals hold 5.60 electrons, and dxy + dx²−y² − (dxz + dyz)/2 − dz² is 0.00, with z along the axis of Vzz. These counts move charge from anions to cations, so they compare only between sites with like neighbours, and to about 0.03 electron. A positive imbalance makes Vzz more positive, but uneven p orbitals, which aren't counted, often outweigh it.", "Where the asymmetry is near 1, Vzz's sign and axis say little.", "The remaining notes are on the crystal's structure and ground state.", "The crystal's relaxation began in space group Pc with 18 atoms in the primitive cell, and ended within 0.03 Å of the higher symmetry of space group P2_1/c.", "The ground state's band edges weren't searched for again with spin–orbit coupling, so its gap with that may be too wide."]}, "run_times": {"this_property": ["r²SCAN+rVV10 single point with electric field gradients (18 atoms, 60 k-points, spin-polarised, 800 eV cutoff): 4.1 min on 16 vCPUs (AMD EPYC).", "r²SCAN+rVV10 single point (18 atoms, 60 k-points, spin-polarised): 1.9 min on 16 vCPUs (AMD EPYC).", "Together these used 95 vCPU-minutes."]}}